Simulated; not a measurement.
{"formula": "CaYMgZn", "space_group": "P4mm", "property": "a calculation that gave no result", "of": {"calculation": "magnetocrystalline anisotropy", "settings": {"functional": "r2SCAN", "self-consistent": false}}, "method": {"name": "magnetocrystalline anisotropy, for the crystal as relaxed in r²SCAN", "program": "dft"}, "caution": "The crystal's structure or ground state is in some doubt; see the notes after the results.", "structure": {"cell": {"a": 3.685, "c": 7.752}, "sites": [["Ca", "1a", 0, 0, 0], ["Y", "1a", 0, 0, 0.4476], ["Mg", "1b", 0.5, 0.5, 0.7125], ["Zn", "1b", 0.5, 0.5, 0.2423]], "relaxed_in": "r²SCAN", "starting_structure": "a calculated one from the Alexandria database"}, "ground_state": {"method": "r²SCAN", "program": "dft", "energy_above_hull_meV_per_atom": 41, "magnetic_order": "ferromagnetic", "kind_of_order_is_decided_in_this_method": false}, "notes_on_the_results": {"notes": ["The anisotropy is not settled, since its moments vanish in this functional.", "The remaining notes are on the crystal's structure and ground state.", "The magnetic order is undecided, since the lowest states are too close to rank with confidence. DFT often gives a metal weak moments that the real one lacks, so this one's may not be real."]}, "run_times": {"this_calculation": ["r²SCAN single point with force-theorem magnetic anisotropy, stopped by an error, 3 runs (4 atoms, 432 k-points, spin-polarised): 59 to 64 s each on 16 vCPUs (AMD EPYC), summing to 3.1 min."]}}